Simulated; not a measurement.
{"formula": "MnAgAuAl", "space_group": "F-43m", "property": "plasma frequency and Fermi velocity", "method": {"name": "r²SCAN", "program": "The DFT code and BoltzTraP2 26.3.1", "known_error": "In our tests on 28 metals, its plasma frequencies missed the measured ones by 13% in the median and were mostly too high, most of all in the magnets Fe and FeSn, at 1.7 and 2.6 times the measured."}, "notes": ["BoltzTraP2 interpolated the bands from 120 irreducible k-points. The sums over the Fermi surface are at 300 K, without spin–orbit coupling. The plasma frequency is Drude's, unscreened. All electrons are taken to have one mean free path λ, which isn't calculated. Correlations that make electrons heavier are left out.", "These are the figures of the magnetic order that is given, and can change much with that order.", "The remaining notes are on the crystal's structure and ground state.", "r²SCAN can give a metal moments that are too large, or that the real one lacks, and can choose the wrong order."], "structure": {"cell": {"a": 6.36}, "sites": [["Mn", "4a", 0, 0, 0], ["Ag", "4c", 0.25, 0.25, 0.25], ["Au", "4d", 0.75, 0.75, 0.75], ["Al", "4b", 0.5, 0.5, 0.5]], "relaxed_in": "r²SCAN", "starting_structure": "a calculated one from the Alexandria database"}, "values": {"plasma_frequency_eV": 7.05, "rms_fermi_velocity_1e5_m_per_s": 9.12, "resistivity_times_mean_free_path_1e-16_ohm_m2": 10.3, "spin_polarisation_of_current_percent": 50}, "ground_state": {"method": "r²SCAN", "program": "dft", "energy_above_hull_meV_per_atom": 71, "magnetic_order": "ferromagnetic"}, "notes_on_the_results": {"notes": ["The mean plasma frequency is 6.10 eV for the majority spin and 3.53 eV for the minority spin, which add in squares. In these sums the two spins have 0.12 and 0.24 states per eV and atom, with root-mean-square velocities of 13.5 and 5.62 × 10⁵ m/s. With one relaxation time, the current's spin polarisation is 50%, in favour of the majority spin."]}, "run_times": {"this_property": ["r²SCAN single point with band energies, 2 runs (4 atoms, 16×16×16 k-mesh, spin-polarised): 26 s (bands at 120 k-points) and 29 s (bands at 56 k-points) on 4 vCPUs (Intel Xeon).", "r²SCAN single point with band energies (4 atoms, 16×16×16 k-mesh, bands at 320 k-points, spin-polarised): 13 s on 16 vCPUs (AMD EPYC).", "BoltzTraP2, band interpolation and Boltzmann transport, 2 runs (4 atoms, 7 bands): 11 s (56 irreducible k-points) and 12 s (120 irreducible k-points) on 4 vCPUs (AMD EPYC).", "Together these used 8.7 vCPU-minutes."]}}